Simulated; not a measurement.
{"formula": "Ti2SiN", "space_group": "P6_3/mmc", "property": "electric field gradients and quadrupole couplings", "method": {"name": "r²SCAN", "program": "dft", "known_error": "In our tests on 74 crystals, 83 quadrupole couplings of various elements lay typically 10% from the measured ones, and within 25% four times in five, though small ones can be far off."}, "notes": ["The gradients are for atoms at rest. Vzz is the tensor's principal value of largest size. A coupling is the size of eQVzz/h, for the isotope's tabulated quadrupole moment Q (Stone, IAEA, INDC(NDS)-0833, 2021)."], "caution": "Some of these results are doubtful; see the notes after them.", "structure": {"cell": {"a": 2.971, "c": 12.799}, "sites": [["Ti", "4f", "1/3", "2/3", 0.5927], ["Si", "2c", "1/3", "2/3", 0.25], ["N", "2a", 0, 0, 0]], "relaxed_in": "r²SCAN", "starting_structure": "a calculated one, made by putting other elements into a structure from the Materials Project or the Crystallography Open Database and relaxing it with the learned potential PET-OMat"}, "values": {"sites": {"Ti": {"Vzz_1e21_V_per_m2": 0.39, "asymmetry": 0.0, "isotope": "49Ti", "quadrupole_coupling_size_MHz": 2.36, "highest_NQR_line_MHz": 0.505}, "Si": {"Vzz_1e21_V_per_m2": -7.87, "asymmetry": 0.0}, "N": {"Vzz_1e21_V_per_m2": 0.11, "asymmetry": 0.0, "Vzz_axis": "along c", "isotope": "14N", "quadrupole_coupling_size_MHz": 0.055, "highest_NQR_line_MHz": 0.041}}}, "ground_state": {"method": "r²SCAN", "program": "dft", "energy_above_hull_meV_per_atom": 59, "magnetic_order": "none"}, "notes_on_the_results": {"notes": ["At N, a coarser mesh of k-points changes the gradient by 10%.", "By Löwdin's projections, N's p orbital along the axis of Vzz holds 1.41 electrons, and the two across it 1.41 each on average. These counts move charge from anions to cations, so they compare only between sites with like neighbours, and to about 0.03 electron. In our tests an imbalance of under 0.2 electron followed the gradient poorly.", "At Ti and Si, a coarser mesh of k-points may change the gradient by up to a quarter, or by 0.04 × 10²¹ V/m² where it is small."]}, "run_times": {"this_property": ["r²SCAN single point with electric field gradients (8 atoms, 5,103 k-points): 6 s on 16 vCPUs (AMD EPYC).", "r²SCAN single point with electric field gradients (8 atoms, 2,205 k-points): 18 s on 4 vCPUs (Intel Xeon).", "r²SCAN single point (8 atoms, 1,156 k-points): 11 s on 4 vCPUs (AMD EPYC).", "Together these used 3.5 vCPU-minutes."]}}